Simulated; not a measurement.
{"formula": "NbPd9Al2", "space_group": "P4/mmm", "property": "relaxed structure and formation energy", "method": {"name": "r²SCAN", "program": "dft", "known_error": "On alloys and other crystals with few anions or none in our tests, it missed measured formation enthalpies by 0.05 eV per atom and volumes by 1.5% on average. Its competing phases and elements may have used any of our builds. Put on one zero, their energies agreed within 0.13 meV per atom in nine of ten, but about one magnetic run in fifty ended in another state."}, "notes": ["A learned potential took the relaxation's first steps, and DFT finished it. No distortion of lower symmetry was looked for, except any that an order of spins or orbitals brings, so the crystal may be unstable against one.", "The hull is built from a list of measured and predicted phases of these elements, in the same method. Most of those were relaxed by a learned potential and then loosely by DFT, which in a few left the potential's cell as it was.", "In our tests the cohesive energies of 22 transition metals missed by 0.4 eV per atom on average, and a compound carries its elements' errors in proportion.", "The states at the Fermi level are averaged over about 0.1 eV.", "A label such as Pd1 counts that element's sites, in the structure's order.", "The formation energy is relative to bcc Nb, fcc Pd (ferromagnetic in r²SCAN, unlike the real metal; the moments lower that metal by about 10 meV per Pd atom) and fcc Al.", "Our list of phases has no other structure of this formula, so none was compared."], "values": {"formation_energy_eV_per_atom": -0.587, "energy_above_hull_meV_per_atom": 6, "cohesive_energy_eV_per_atom": 4.8, "band_gap_eV": 0.0, "states_at_fermi_level_per_eV_per_atom": 0.35, "unenhanced_sommerfeld_coefficient_mJ_per_K2_per_mol_of_atoms": 0.83, "density_g_per_cm3": 10.35, "volume_Å3_per_atom": 14.77, "magnetic_order": "none", "dimensions_of_bonding": 3, "is_polar": false, "nearest_neighbours_Å": {"Pd–Al": 2.68, "Nb–Pd": 2.75, "Pd–Pd": 2.75}, "neighbours": {"Nb": "12 Pd (8 at 2.75 and 4 at 2.76 Å) [cuboctahedron]", "Pd1": "8 Pd at 2.75 Å and 4 Nb at 2.76 Å [cuboctahedron]", "Pd2": "4 Al at 2.68 Å and 8 Pd (4 at 2.75 and 4 at 2.76 Å) [cuboctahedron]", "Pd3": "8 Pd at 2.75 Å and 4 Al at 2.76 Å [cuboctahedron]", "Pd4": "8 Pd (4 at 2.75 and 4 at 2.76 Å), 2 Nb at 2.75 Å and 2 Al at 2.82 Å [cuboctahedron]", "Al": "12 Pd (4 at 2.68, 4 at 2.76 and 4 at 2.82 Å) [cuboctahedron]"}, "shortest_distances_of_other_pairs_Å": {"Al–Al": 3.69, "Nb–Nb": 3.9, "Nb–Al": 3.98}, "lowest_mixture_of_other_formulas": [{"formula": "Pd2Al", "space_group": "Pnma", "share_of_atoms": 0.5, "formation_energy_eV_per_atom": -0.828, "structure_is_from": "the Materials Project"}, {"formula": "NbPd5", "space_group": "Cmmm", "share_of_atoms": 0.5, "formation_energy_eV_per_atom": -0.357, "structure_is_from": "Alexandria"}], "energy_above_that_mixture_meV_per_atom": 6}, "structure": {"cell": {"a": 3.901, "c": 11.648}, "sites": [["Nb", "1a", 0, 0, 0], ["Pd", "1c", 0.5, 0.5, 0], ["Pd", "2e", 0, 0.5, 0.5], ["Pd", "2h", 0.5, 0.5, 0.3335], ["Pd", "4i", 0, 0.5, 0.1668], ["Al", "2g", 0, 0, 0.3417]], "relaxed_in": "r²SCAN", "before_relaxation": {"source": "a calculated one, made by putting other elements into a structure from the Materials Project or the Crystallography Open Database and relaxing it with the learned potential PET-OMat", "space_group": "P4/mmm", "cell": {"a": 3.932, "c": 11.734}, "sites": [["Nb", "1a", 0, 0, 0], ["Pd", "1c", 0.5, 0.5, 0], ["Pd", "2e", 0, 0.5, 0.5], ["Pd", "2h", 0.5, 0.5, 0.3329], ["Pd", "4i", 0, 0.5, 0.1665], ["Al", "2g", 0, 0, 0.3424]]}}, "notes_on_the_results": {"notes": ["The relaxed crystal is itself among the listed phases, one built by analogy with a form of NbNi₉Al₂.", "No lower state came from starting with parallel or opposed spins."]}, "run_times": {"relaxation_and_ground_state": ["The learned potential PET-MAD, first guess at the structure, which DFT may not use (12 atoms): 12 s on 4 vCPUs (AMD EPYC).", "r²SCAN single point, 9 runs (12 atoms): from 10 s (196 k-points, light settings) to 19 s (243 k-points, spin-polarised, light settings) on 4 vCPUs (AMD EPYC), summing to 2.2 min.", "r²SCAN single point, 3 runs (24 atoms, spin-polarised, light settings): from 12 s (100 k-points) to 19 s (128 k-points) on 16 vCPUs (AMD EPYC), summing to 46 s.", "r²SCAN relaxation (12 atoms, 200 k-points, 5 steps): 8 s on 16 vCPUs (AMD EPYC).", "r²SCAN single point with band energies (12 atoms, 256 k-points, bands at 126 k-points): 12 s on 16 vCPUs (AMD EPYC).", "Together these used 27 vCPU-minutes."]}}